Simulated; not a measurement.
{"formula": "BiSc2TeO8", "space_group": "Cmmm", "property": "orbital make-up of the electronic states", "method": {"name": "r²SCAN, with Löwdin's projections of the states", "program": "our DFT code", "known_error": "In our tests on 61 crystals, our DFT code and VASP agreed within 0.05 eV on a centre and 1 point on a share nine times in ten, but another choice of orbitals often changes a share by 10 to 60% of itself, and typically moves a centre by 0.1 eV, or by 0.3 for an early metal's d and 0.7 for a metal's p."}, "notes": ["Our DFT code projects the states on free atoms' orbitals, made orthogonal by Löwdin's method, and our own script averages over energy, so counts and shares are approximate.", "A shell's centre is the mean energy of the middle 80% of its filled states, over all its element's atoms, and its marks are the means around their 10% and 90% points. Its count includes its share of the bonds, so a formally empty shell has one too.", "What a shell has below the lowest energy that is counted, as in the 2s bands of N, O and F, is left out, so its count can be short.", "Energies are from the Fermi level, and states are counted down to −12 eV, or −17 for Bi 6s and Te 5s. A shell may have gaps between its marks, so its centre is a mean and needn't be a level. Weight in a distant band can pull a mark far out, and the centre too.", "Densities of states are of both spins, and are converged to about 5%, except beside narrow peaks and in dips. Those at the Fermi level are averaged over about 0.1 eV, so beside a steep edge they take in its tail.", "The rest of the states lies in shells that aren't named, such as most elements' outer s, or in no orbital, as between the atoms. Most metals' empty p shells aren't projected on, so their neighbours' counts and shares take in part of that weight.", "The d shell of Sc is wide enough to take in part of the neighbours' states, so its weight in the filled states and at the Fermi level can be too high.", "These states are calculated without spin–orbit coupling, which would split Bi 6p and Te 5p.", "The remaining notes are on the crystal's structure and ground state.", "By the formula's charges, its Bi or Te has a partly filled s shell, so in the real crystal those ions may split into two valences and open a gap. In our tests BaBiO₃, SrBiO₃ and BiO₂ were metals with one Bi site, but had gaps in lower forms with two."], "structure": {"cell": {"a": 6.678, "b": 6.851, "c": 6.615}, "sites": [["Bi", "2a", 0, 0, 0], ["Sc", "4l", 0, 0.5, 0.2583], ["Te", "2d", 0, 0, 0.5], ["O", "4g", 0.3205, 0, 0], ["O", "4h", 0.2888, 0, 0.5], ["O", "8n", 0, 0.1912, 0.2842]], "relaxed_in": "r²SCAN", "starting_structure": "a calculated one from the Alexandria database"}, "values": {"filled_shells": {"Bi 6s": {"electrons_per_atom": 1.5, "centre_eV": -8.84, "lower_mark_eV": -11.2, "upper_mark_eV": -0.5}, "Bi 6p": {"electrons_per_atom": 1.2, "centre_eV": -5.08, "lower_mark_eV": -6.6, "upper_mark_eV": -3.4}, "Sc 3d": {"electrons_per_atom": 1.1, "centre_eV": -3.91, "lower_mark_eV": -6.7, "upper_mark_eV": -2.3}, "Te 5s": {"electrons_per_atom": 0.7, "centre_eV": -10.75, "lower_mark_eV": -11.3, "upper_mark_eV": -9.3}, "Te 5p": {"electrons_per_atom": 1.2, "centre_eV": -6.73, "lower_mark_eV": -7.1, "upper_mark_eV": -5.6}, "O 2p": {"electrons_per_atom": 5.0, "centre_eV": -3.55, "lower_mark_eV": -6.7, "upper_mark_eV": -1.9}}, "states_at_the_fermi_level_per_eV_per_atom": 0.098, "mean_states_per_eV_per_atom_in_ranges_from_the_fermi_level": {"−1.5 to 0 eV": 0.088, "−0.3 to 0 eV": 0.12, "0 to 0.3 eV": 0.1, "0 to 1.5 eV": 0.056}, "shares_at_the_fermi_level_percent": {"O 2p": 62, "Bi 6s": 25, "Sc 3d": 6, "Bi 6p": 1, "Te 5s": 1, "the rest": 5}, "states_at_the_fermi_level_per_eV_per_atom_of_its_element": {"Bi 6s": 0.29, "Bi 6p": 0.011, "Sc 3d": 0.035, "Te 5s": 0.007, "Te 5p": 0.001, "O 2p": 0.091}}, "ground_state": {"method": "r²SCAN", "program": "our DFT code", "energy_above_hull_meV_per_atom": 72, "magnetic_order": "none"}, "notes_on_the_results": {"notes": ["Within 1.5 eV of the Fermi level the density of states, per eV and atom and averaged over about 0.1 eV, is highest (0.27) at the lower end of that range. Within 1.5 eV of the Fermi level it is lowest (0.000) at the upper end of that range.", "The remaining notes are on the crystal's structure and ground state.", "The ground state's Fermi level lies about 0.8 eV below a gap of about 1.5 eV, with 1 hole between them for every 12 atoms."]}, "run_times": {"this_property": ["Our DFT code, r²SCAN single point with density of states (12 atoms, 384 k-points, 1,960-point k-mesh for the density of states): 43 s on 16 vCPUs (Intel Xeon)."]}}